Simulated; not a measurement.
{"formula": "CdGeN2", "space_group": "Pna2_1", "property": "spontaneous polarisation and its reversal", "method": {"name": "r²SCAN, by the Berry phase along a path from a relaxed non-polar structure, at 0 K", "program": "The DFT code, with our own scripts for that structure, the path, the branch and the barrier", "known_error": "No measurement tests this route's polarisation, but those of 22 ferroelectric phases were typically 28% from the measured ones in our tests."}, "notes": ["The polarisation by this route is the change from the reference, a non-polar structure halfway to the reversed crystal, on the one branch that the Berry phase follows over 7 points of a path from there to the crystal, which are interpolated and not relaxed. It is the charge that this route carries, and one that moves other atoms, or turns whole molecules, can give another size or the opposite sign.", "The reference was relaxed with its symmetry held, and is given with its own axes, origin and order of sites.", "The shifts of the crystal's sites run from the reference to the crystal, and are measured from the mean of the N atoms.", "The reference is the top of the path. Another route could be easier.", "The ideal field comes from the path's steepest slope of the energy against the polarisation, with the whole crystal turning over at once. Real crystals switch at far lower fields, by moving the walls between domains, if they don't break down first.", "The remaining notes are on the crystal's structure and ground state.", "The gap in r²SCAN is typically 20 to 30% too narrow, by our tests."], "caution": "Some of these results are doubtful; see the notes after them.", "structure": {"cell": {"a": 5.613, "b": 6.892, "c": 5.426}, "sites": [["Cd", "4a", 0.0788, 0.1237, 0], ["Ge", "4a", 0.0662, 0.6254, 0.0033], ["N", "4a", 0.0476, 0.5927, 0.3435], ["N", "4a", 0.1142, 0.1576, 0.4152]], "relaxed_in": "r²SCAN", "starting_structure": "a calculated one from the Materials Project"}, "values": {"spontaneous_polarisation_μC_per_cm2": null, "switching_barrier_upper_bound_meV_per_atom": 332, "polar_well_depth_upper_bound_meV_per_atom": null, "ideal_switching_field_upper_bound_MV_per_cm": 57.7, "polarisation_by_this_route_μC_per_cm2": 121, "its_components_along_the_axes_μC_per_cm2": {"c": 121}, "quanta_between_branches_μC_per_cm2": {"c": 41.4}, "shifts_along_the_polarisation_Å": {"Cd": 0.65, "Ge": 0.67, "N1": -0.19, "N2": 0.19}, "reference_band_gap_eV": 0.52, "reference_energy_above_the_crystal_meV_per_atom": 332, "reference_structure": {"space_group": "Pnma", "cell": {"a": 5.794, "b": 4.85, "c": 7.341}, "sites": [["Cd", "4c", 0.0727, 0.25, 0.1124], ["Ge", "4c", 0.0628, 0.25, 0.6283], ["N", "4c", 0.3837, 0.25, 0.6604], ["N", "4c", 0.4524, 0.25, 0.1009]]}}, "ground_state": {"method": "r²SCAN", "program": "dft", "energy_above_hull_meV_per_atom": 0, "magnetic_order": "none"}, "notes_on_the_results": {"notes": ["The polarisation is given as this route's and not as the crystal's, since a path with a barrier of over 300 meV per atom doesn't show that a field could reverse the crystal.", "The path has a gap at every point that was calculated.", "Another reference, in space group Pnma, lies 427 meV per atom above the crystal. It gives no polarisation, since it has no gap, or one under 0.15 eV, in r²SCAN (whose gaps are usually too narrow).", "The reference lies so high that it says little of how firmly the crystal is polar, and no depth is given for the polar well."]}, "run_times": {"this_property": ["The learned potential PET-OMat, screening of polarisation-switching paths (16 atoms, 2 paths): 17 s on 4 vCPUs (AMD EPYC).", "r²SCAN relaxation, 4 runs (16 atoms): from 40 s (90 k-points, 3 steps) to 95 s (48 k-points, 12 steps) on 4 vCPUs (Intel Xeon), summing to 5.2 min.", "r²SCAN single point (16 atoms, 180 k-points): 13 s on 4 vCPUs (AMD EPYC).", "r²SCAN single point (16 atoms, 420 k-points): 8 s on 16 vCPUs (AMD EPYC).", "r²SCAN single point with band energies (16 atoms, 120 k-points, bands at 135 k-points): 16 s on 16 vCPUs (Intel Xeon).", "r²SCAN single point with band energies, 3 runs (16 atoms, 120 k-points): from 20 s (bands at 15 k-points) to 21 s (bands at 5 k-points) on 4 vCPUs (Intel Xeon), summing to 61 s.", "r²SCAN single point with Berry-phase polarisation, 7 runs (16 atoms, 210 k-points): 49 s to 1.9 min each on 4 vCPUs, summing to 8.9 min.", "Together these used 69 vCPU-minutes."]}}